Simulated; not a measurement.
{"title": "On MgF₂(110), one Mg atom takes 1 CF₃COO in exchange for the surface's halide", "sort": "ligand exchange", "process": "A model of a step in thermal atomic layer etching. Materials and reagents are varied systematically, so this pair needn't be a known or workable etch.", "surface": "MgF₂(110). The reacting atom is one of the top Mg atoms, chosen for its low coordination. It starts with 5 F as neighbours, of which no F is terminal.", "notation": "Each energy is that of its equation's right side less the left, so it's negative where energy is released. What isn't in square brackets is a gas.", "series": [{"series": "On fluorides and fluorinated surfaces, a metal atom takes 1 CF₃COO in exchange for the surface's halide", "what_changes": "the surface", "here": "MgF₂(110)"}, {"series": "On MgF₂(110), one Mg atom takes 1 of an anionic ligand in exchange for the surface's halide", "what_changes": "the ligand", "here": "CF₃COO"}, {"series": "On MgF₂(110), one Mg atom takes one CF₃COO after another", "what_changes": "their number", "here": 1}], "method": {"slab": "The slab was cut from the crystal, at r²SCAN+rVV10's lattice, as a stoichiometric and nonpolar one whose ending the learned potential PET-MAD chose. Both its sides were relaxed in r²SCAN+rVV10 before its lowest atoms were held. For this record DFT relaxed all but the 40 held atoms of the slab's 144 (Mg₄₈F₉₆), in a periodic cell of 13.02 by 13.78 Å at 62° (1.58 nm²) that is 30 Å high.", "dft": "Plane-wave PAW DFT in our DFT code, with a cutoff of 570 eV (around which the plane waves fade out), the Γ point alone, Gaussian smearing of 0.02 eV and a dipole correction. Each gas is one molecule in a box, at the same cutoff. Structures were converged on r²SCAN+rVV10's own forces, to 0.03 eV/Å unless a doubt says otherwise, by our optimiser, in which a learned potential only chooses the next point. Each energy is then a single point with a search for lower electronic states, magnetic ones included. The values in HSE06-D3(BJ), rev-vdW-DF2, RPBE and ωB97M-V are such single points on r²SCAN+rVV10's structures, and not those methods' own minima or saddles. RPBE has no dispersion term, so can put a state that dispersion binds, as it does a large adsorbed molecule, far too high.", "search": "Each changed surface was searched with the potential PET-MAD-S 1.6, learned from r²SCAN without spin, with D3(BJ) added, in 144 to 528 relaxations from random starts, short hot dynamics, ligands placed anew and hops of anions. Only forms in which every ligand is whole and bonded to the reacting atom, and no other metal atom has moved by over 1.6 Å, were counted. Those counts include a deeper search, from new starts and with more moves of anions, for the surface without its Mg atom and 2 F. The vacancy was also searched without the limit on moves. Molecules' shapes and spins were searched with the learned potential OrbMol-v2. DFT relaxed the lowest one or few of each, and its own lowest is given. A lower form may exist.", "crystal": "The bulk crystal is MgF₂ in the space group P4_2/mnm, relaxed in r²SCAN+rVV10, with a 5×5×7 mesh of k-points."}, "known_errors": ["This sort missed our check against the temperatures at which chlorosilanes and TiCl₄ begin to etch fluoride powders, which tests only an order. Over 17 cases, the energy of an atom's whole removal from one flat face in r²SCAN+rVV10 put 28 of 38 like pairs (74%) in the measured order, where the mark was 75% and chance gives 50%. Those cases rest on seven slabs, and no other ligand or sort of surface was tested.", "A search with twice the effort and another seed led DFT to a form of one of the changed surfaces over 0.1 eV lower in 11 of 46 repeated cases (by up to 1.33 eV). Those repeats were made without any deeper search. On halides, slabs with 1.5 to 2.1 times the atoms changed 12 cases' energies by 0.076 eV on average (2.1% of their mean size), and by at most 0.22. VASP, on the same structures and where it found the same total moments, changed 26 cases' energies by 0.035 eV on average (1.3% of their mean size), and by at most 0.18. A finer k-mesh changed 24 cases' energies by 0.007 eV on average (0.2% of their mean size), and by at most 0.08.", "With two or more ligands on the atom, one search alone can miss a far lower form. ", "Molecules and crystals passed our check of the changes between like cases, against measured or tabulated enthalpies, which include the vibrations that these energies lack. r²SCAN+rVV10's mean errors, with their shares of the enthalpies' mean size, were 0.17 eV (5%) for 19 sublimations of halides, 0.10 eV (9%) for 13 gaseous dimers and adducts, 0.31 eV (33%) for 9 gas reactions that each exchange two to four F for Cl (half of it from InF₃ alone) and 0.33 eV (35%) for 4 reactions that form gaseous acetylacetonates. In the first two groups its values mostly lie above the enthalpies. On r²SCAN+rVV10's structures the four shares were 4, 8, 50 and 52% in HSE06-D3(BJ); 11, 10, 39 and 46% in rev-vdW-DF2; 43, 42, 41 and 53% in RPBE; 4, 5, 35 and 24% in ωB97M-V.", "Energies are electronic ones, extrapolated to no smearing, with no zero-point, thermal or entropy terms and no spin–orbit coupling. They hold for this slab and coverage, and the slab's size wasn't varied for this case.", "These are differences between minima. No barrier was calculated, nor any decomposition of the ligands, and each gas is the one written molecule, though some would condense or form larger ones."], "values": [{"quantity": "energy to take up the last ligand from its acid", "definition": "[the starting surface] + CF₃COOH → [the surface with 1 CF₃COO on its Mg atom and 1 F fewer] + HF", "eV": {"r²SCAN+rVV10": -0.46, "HSE06-D3(BJ)": -0.46, "rev-vdW-DF2": -0.35, "RPBE": 0.11, "ωB97M-V": -0.5}, "agreement": "The 4 methods with dispersion agree on the sign, and span 0.15 eV, or 33% of r²SCAN+rVV10's value. RPBE, without dispersion, has the opposite sign to r²SCAN+rVV10."}, {"quantity": "energy for the atom to leave with its ligands", "definition": "[the surface with 1 CF₃COO on its Mg atom and 1 F fewer] → [the surface without its Mg atom and 2 F] + MgF(CF₃COO)", "eV": {"r²SCAN+rVV10": 6.21, "HSE06-D3(BJ)": 5.95, "rev-vdW-DF2": 5.4, "RPBE": 3.93, "ωB97M-V": 6.03}, "agreement": "The 4 methods with dispersion agree on the sign, and span 0.81 eV, or 13% of r²SCAN+rVV10's value. RPBE, without dispersion, has the same sign as r²SCAN+rVV10."}, {"quantity": "energy for the atom to leave as its plain halide", "definition": "[the starting surface] → [the surface without its Mg atom and 2 F] + MgF₂", "eV": {"r²SCAN+rVV10": 6.21, "HSE06-D3(BJ)": 5.95, "rev-vdW-DF2": 5.42, "RPBE": 4.37, "ωB97M-V": 5.95}, "agreement": "The 4 methods with dispersion agree on the sign, and span 0.79 eV, or 13% of r²SCAN+rVV10's value. RPBE, without dispersion, has the same sign as r²SCAN+rVV10."}, {"quantity": "energy of the whole removal from this site", "definition": "[the starting surface] + CF₃COOH → [the surface without its Mg atom and 2 F] + MgF(CF₃COO) + HF", "eV": {"r²SCAN+rVV10": 5.75, "HSE06-D3(BJ)": 5.49, "rev-vdW-DF2": 5.05, "RPBE": 4.04, "ωB97M-V": 5.53}, "agreement": "The 4 methods with dispersion agree on the sign, and span 0.70 eV, or 12% of r²SCAN+rVV10's value. RPBE, without dispersion, has the same sign as r²SCAN+rVV10."}, {"quantity": "energy of the vacancy's healing", "definition": "[the surface without its Mg atom and 2 F] → [the surface without its Mg atom and 2 F, with its other metal atoms free to change sites]", "eV": {"HSE06-D3(BJ)": -0.99, "rev-vdW-DF2": -1.0, "RPBE": -0.99, "ωB97M-V": -1.03}}, {"quantity": "energy of the whole removal from the bulk crystal", "definition": "[one Mg atom's share of the bulk crystal] + CF₃COOH → MgF(CF₃COO) + HF", "eV": {"r²SCAN+rVV10": 3.92, "HSE06-D3(BJ)": 3.77, "rev-vdW-DF2": 3.44, "RPBE": 2.71, "ωB97M-V": 3.75}, "agreement": "The 4 methods with dispersion agree on the sign, and span 0.48 eV, or 12% of r²SCAN+rVV10's value. RPBE, without dispersion, has the same sign as r²SCAN+rVV10."}], "notes": ["The energies of leaving and removal are to the vacancy at the atom's own site. Adding the energy of healing gives them once its neighbours have moved."], "states": {"about": "All of these are r²SCAN+rVV10's, unless a key names another method. An atom's number is its place in the cell, and a bonded neighbour is any atom within about 1.3 times the sum of the covalent radii. A slab's gap and edges are those of the whole thin slab at its k-points, surface states and underside included, so they aren't the material's own. Where a molecule has no bound empty level, its LUMO is a state of its box. The dipole is the whole cell's, and is positive where its positive end is on top. Numbers differ from state to state. Positions are those of the reacting atom, its ligands and their bonded neighbours, or of the atoms around a vacancy, with the vacuum along +z.", "each": [{"state": "the starting surface", "formula": "Mg₄₈F₉₆", "bonded_neighbours_Å": {"Mg47": "F111 1.91, F96 1.96, F128 1.96, F121 1.96, F118 1.96"}, "bonds_that_tie_it_to_the_surface_Å": {"Mg47": [1.91, 1.96, 1.96, 1.96, 1.96]}, "bader_charges_e": {"Mg47": 1.8}, "gap_eV": {"r²SCAN+rVV10": 6.8, "HSE06-D3(BJ)": 8.13}, "band_edges_from_the_vacuum_eV": {"r²SCAN+rVV10": {"highest_filled": -9.19, "lowest_empty": -2.39}, "HSE06-D3(BJ)": {"highest_filled": -10.33, "lowest_empty": -2.2}}, "dipole_e_Å": 0.01, "positions_Å": "Mg47 3.25 3.04 13.72; F96 2.03 4.55 13.90; F111 3.25 3.04 11.81; F118 4.48 1.52 13.90; F121 4.49 4.55 13.90; F128 2.03 1.52 13.91"}, {"state": "the surface with 1 CF₃COO on its Mg atom and 1 F fewer", "formula": "Mg₄₈C₂O₂F₉₈", "bonded_neighbours_Å": {"Mg47": "F128 1.99, F96 1.99, F111 2.00, F118 2.02, F121 2.03, O144 2.06"}, "bonds_that_tie_it_to_the_surface_Å": {"Mg47": [1.99, 1.99, 2.0, 2.02, 2.03]}, "ligands'_bonds_to_metal_atoms_Å": ["CF₃COO: O144–Mg47 2.06, O150–Mg34 2.09, O150–Mg36 2.10"], "rise_from_its_starting_place_Å": 0.14, "bader_charges_e": {"Mg47": 1.79, "O144": -1.28, "O150": -1.36, "sum over the ligands": -0.89}, "gap_eV": {"r²SCAN+rVV10": 5.98, "HSE06-D3(BJ)": 7.43}, "band_edges_from_the_vacuum_eV": {"r²SCAN+rVV10": {"highest_filled": -8.77, "lowest_empty": -2.8}, "HSE06-D3(BJ)": {"highest_filled": -9.75, "lowest_empty": -2.32}}, "dipole_e_Å": -0.11, "positions_Å": "Mg34 6.52 1.47 13.81; Mg36 6.54 4.61 13.78; Mg47 3.34 3.03 13.86; F96 2.08 4.56 13.95; F111 3.23 3.03 11.86; F118 4.55 1.43 13.65; F121 4.56 4.63 13.63; F128 2.07 1.51 13.95; O144 4.10 3.09 15.78; C145 5.31 3.16 16.01; C146 5.71 3.45 17.48; F147 5.32 2.44 18.26; F148 7.03 3.61 17.61; F149 5.11 4.57 17.90; O150 6.26 3.05 15.17"}, {"state": "CF₃COOH", "formula": "C₂HO₂F₃", "bonded_neighbours_Å": {"H1": "O2 0.97"}, "bader_charges_e": {"H1": 0.61, "O8": -1.18}}, {"state": "HF", "formula": "HF", "bonded_neighbours_Å": {"H1": "F2 0.92"}, "bader_charges_e": {"H1": 0.72, "F2": -0.72}}, {"state": "the surface without its Mg atom and 2 F", "formula": "Mg₄₇F₉₄", "other_starts_relaxed_by_dft_lie_higher_by_eV": [0.09, 0.3], "bonded_neighbours_Å": {"F109": "Mg31 1.88, Mg29 1.89", "F94": "Mg47 1.87, Mg22 1.88", "F116": "Mg46 1.85, Mg34 1.88", "F125": "Mg20 1.86, Mg46 1.88", "Mg47": "F94 1.87, F131 1.89, F112 1.94, F97 2.03, F121 2.07", "Mg36": "F130 1.87, F131 1.88, F117 1.92, F119 2.04, F118 2.06", "Mg22": "F94 1.88, F127 1.89, F96 1.94, F126 1.98, F95 2.09", "Mg20": "F125 1.86, F133 1.90, F124 1.94, F126 1.99, F93 2.02"}, "gap_eV": {"r²SCAN+rVV10": 6.23, "HSE06-D3(BJ)": 7.53}, "dipole_e_Å": 0.28, "positions_Å": "Mg20 -0.02 1.34 13.72; Mg22 0.05 4.73 13.71; Mg36 6.48 4.38 13.76; Mg47 3.29 5.99 13.79; F94 1.91 4.73 13.98; F109 3.29 3.06 11.81; F116 4.62 1.34 13.96; F125 1.82 1.34 13.99"}, {"state": "MgF(CF₃COO)", "formula": "MgC₂O₂F₄", "bonded_neighbours_Å": {"Mg1": "F2 1.74, O3 2.01, O9 2.02, C4 2.29"}, "bader_charges_e": {"Mg1": 1.77, "F2": -0.89, "O3": -1.29, "O9": -1.29}, "homo_lumo_gap_eV": {"r²SCAN+rVV10": 6.02, "HSE06-D3(BJ)": 7.54}, "positions_Å": "Mg1 8.88 10.36 8.95; F2 9.56 11.86 9.51; O3 8.02 8.60 9.46; C4 7.98 8.38 8.22; C5 7.44 7.02 7.73; F6 8.43 6.12 7.78; F7 6.44 6.60 8.51; F8 7.00 7.09 6.48; O9 8.41 9.20 7.37"}, {"state": "MgF₂", "formula": "MgF₂", "bonded_neighbours_Å": {"Mg1": "F3 1.74, F2 1.74"}, "bader_charges_e": {"Mg1": 1.78, "F3": -0.89}}, {"state": "the surface without its Mg atom and 2 F, with its other metal atoms free to change sites", "formula": "Mg₄₇F₉₄", "bonded_neighbours_Å": {"Mg22": "F95 1.91, F110 1.92, F120 1.97, F117 1.98, F127 1.99", "F110": "Mg22 1.92, Mg29 1.98, Mg31 1.99", "F117": "Mg46 1.95, Mg22 1.98, Mg34 2.05", "F95": "Mg22 1.91, Mg47 1.91", "F127": "Mg46 1.99, Mg22 1.99, Mg20 2.01", "F120": "Mg22 1.97, Mg47 1.97, Mg36 1.98", "Mg20": "F94 1.87, F133 1.90, F126 1.96, F93 2.01, F127 2.01", "Mg24": "F97 1.87, F128 1.90, F100 1.96, F99 2.01, F98 2.01"}, "gap_eV": {"r²SCAN+rVV10": 6.66, "HSE06-D3(BJ)": 7.96}, "dipole_e_Å": 0.46}]}, "run_times": ["r²SCAN+rVV10 relaxation in our DFT code, with the learned potential PET-MAD choosing the steps, 6 runs (141 to 150 atoms): 34 to 128 s each on 16 vCPUs (AMD EPYC, Intel Xeon).", "r²SCAN+rVV10 single point in our DFT code, with a search for lower electronic states, 6 runs (141 to 150 atoms): 56 to 184 s each on 16 vCPUs (AMD EPYC, Intel Xeon).", "search for low forms with the learned potential PET-MAD and D3(BJ), 5 runs (141 to 150 atoms): 1,709 to 3,923 s each on 16 vCPUs (AMD EPYC, Intel Xeon).", "search for low forms with the learned potential PET-MAD and D3(BJ) (144 atoms): 3,133 s on 32 vCPUs (AMD EPYC).", "rev-vdW-DF2 single point in our DFT code, with a search for lower electronic states, 4 runs (141 to 150 atoms): 37 to 224 s each on 16 vCPUs (AMD EPYC, Intel Xeon).", "RPBE single point in our DFT code, with a search for lower electronic states, 4 runs (141 to 150 atoms): 31 to 41 s each on 16 vCPUs (AMD EPYC).", "HSE06-D3(BJ) single point in our DFT code, with a search for lower electronic states (144 atoms): 17 s on one H100.", "ωB97M-V single point in our DFT code, with a search for lower electronic states, 3 runs (141 to 144 atoms): 32 to 34 s each on one H200.", "HSE06-D3(BJ) single point in our DFT code, with a search for lower electronic states (150 atoms): 376 s on 16 vCPUs (AMD EPYC).", "ωB97M-V single point in our DFT code, with a search for lower electronic states (150 atoms): 1,853 s on 16 vCPUs (AMD EPYC).", "search for a molecule's low forms with the learned potential OrbMol-v2, 4 runs (2 to 9 atoms): 16 to 22 s each on 8 vCPUs (AMD EPYC).", "r²SCAN+rVV10 relaxation of a molecule in our DFT code, with the learned potential OrbMol-v2 choosing the steps, 4 runs (2 to 9 atoms): 12 to 72 s each on 16 vCPUs (AMD EPYC, Intel Xeon).", "r²SCAN+rVV10 single point of a molecule in our DFT code, with a search for lower electronic states, 4 runs (2 to 9 atoms): 31 to 52 s each on 8 vCPUs (AMD EPYC).", "rev-vdW-DF2 single point of a molecule in our DFT code, with a search for lower electronic states, 4 runs (2 to 9 atoms): 17 to 44 s each on 8 vCPUs (AMD EPYC).", "RPBE single point of a molecule in our DFT code, with a search for lower electronic states, 4 runs (2 to 9 atoms): 9 to 24 s each on 8 vCPUs (AMD EPYC).", "HSE06-D3(BJ) single point of a molecule in our DFT code, with a search for lower electronic states (8 atoms): 15 s on one H200.", "ωB97M-V single point of a molecule in our DFT code, with a search for lower electronic states (8 atoms): 19 s on one H200.", "HSE06-D3(BJ) single point of a molecule in our DFT code, with a search for lower electronic states, 2 runs (2 to 3 atoms): 19 to 21 s each on 8 vCPUs (AMD EPYC).", "ωB97M-V single point of a molecule in our DFT code, with a search for lower electronic states, 2 runs (2 to 3 atoms): 62 to 66 s each on 8 vCPUs (AMD EPYC).", "HSE06-D3(BJ) single point in our DFT code, with a search for lower electronic states, 2 runs (141 atoms): 14 to 17 s each on one H200.", "HSE06-D3(BJ) single point of a molecule in our DFT code, with a search for lower electronic states (9 atoms): 49 s on 16 vCPUs (Intel Xeon).", "ωB97M-V single point of a molecule in our DFT code, with a search for lower electronic states (9 atoms): 181 s on 16 vCPUs (Intel Xeon).", "r²SCAN+rVV10 single point of the bulk crystal in our DFT code, with a search for lower electronic states (6 atoms): 4 s on 16 vCPUs (AMD EPYC).", "rev-vdW-DF2 single point of the bulk crystal in our DFT code, with a search for lower electronic states (6 atoms): 4 s on 16 vCPUs (AMD EPYC).", "RPBE single point of the bulk crystal in our DFT code, with a search for lower electronic states (6 atoms): 3 s on 16 vCPUs (AMD EPYC).", "HSE06-D3(BJ) single point of the bulk crystal in our DFT code, with a search for lower electronic states (6 atoms): 53 s on 16 vCPUs (AMD EPYC).", "ωB97M-V single point of the bulk crystal in our DFT code, with a search for lower electronic states (6 atoms): 18 s on one H200."]}